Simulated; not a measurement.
{"formula": "Sc2MgZrC", "space_group": "P4/mmm", "property": "Bader charges", "method": {"name": "r²SCAN, with Bader's analysis of the density", "program": "our DFT code", "known_error": "In our tests on over 100 crystals, our DFT code's and VASP's mean charges of an element differed by 0.01 e in the median, and by about 0.3 e at most, in perchlorates, where our DFT code's match a calculation with all the electrons."}, "notes": ["A Bader charge is not an oxidation state: in a salt it's usually smaller, and in an alloy it also counts how the atoms share the space.", "Our own script averages the atoms' charges, and gives any maximum of the density on a bond between two like atoms of a non-metal or metalloid to those atoms.", "Electrons between the atoms, as in an electride, count as an atom's unless the density has a maximum there."], "values": {"mean_charges_e": {"Sc": 1.36, "Mg": 0.11, "Zr": -0.32, "C": -2.5}, "mean_basin_volumes_Å3": {"Sc": 13.8, "Mg": 19.0, "Zr": 32.0, "C": 18.8}}, "structure": {"cell": {"a": 4.583, "c": 4.633}, "sites": [["Sc", "2e", 0, 0.5, 0.5], ["Mg", "1a", 0, 0, 0], ["Zr", "1c", 0.5, 0.5, 0], ["C", "1d", 0.5, 0.5, 0.5]], "relaxed_in": "r²SCAN", "starting_structure": "a calculated one from the Alexandria database"}, "ground_state": {"method": "r²SCAN", "program": "our DFT code", "energy_above_hull_meV_per_atom": 43, "magnetic_order": "none"}, "run_times": {"this_property": ["Our DFT code, r²SCAN single point with Bader charges (5 atoms, 896 k-points): 17 s on 4 vCPUs (AMD EPYC)."]}}